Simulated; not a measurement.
{"formula": "Li2BaIn2Sn2", "space_group": "R-3m", "property": "electric field gradients and quadrupole couplings", "method": {"name": "r²SCAN", "program": "dft", "known_error": "In our tests on 74 crystals, 83 quadrupole couplings of various elements lay typically 10% from the measured ones, and within 25% four times in five, though small ones can be far off."}, "notes": ["The gradients are for atoms at rest. Vzz is the tensor's principal value of largest size. A coupling is the size of eQVzz/h, for the isotope's tabulated quadrupole moment Q (Stone, IAEA, INDC(NDS)-0833, 2021).", "Spin–orbit coupling is left out, which can move the gradients at and beside In and Sn. In our tests it moved some heavy elements' by next to nothing, and Bi's in Bi₂Se₃ by over half."], "caution": "Some of these results are doubtful; see the notes after them.", "values": {"sites": {"Li": {"Vzz_1e21_V_per_m2": -0.03}, "Ba": {"Vzz_1e21_V_per_m2": 2.63, "asymmetry": 0.0, "isotope": "137Ba", "quadrupole_coupling_size_MHz": 15.0, "highest_NQR_line_MHz": 7.51}, "In": {"Vzz_1e21_V_per_m2": -0.55, "asymmetry": 0.0, "Vzz_axis": "along c (towards a neighbouring In)", "isotope": "115In", "quadrupole_coupling_size_MHz": 10.3, "highest_NQR_line_MHz": 1.72}, "Sn": {"Vzz_1e21_V_per_m2": -11.2, "asymmetry": 0.0}}}, "structure": {"cell": {"a": 4.801, "c": 28.21}, "sites": [["Li", "6c", 0, 0, 0.1474], ["Ba", "3a", 0, 0, 0], ["In", "6c", 0, 0, 0.4478], ["Sn", "6c", 0, 0, 0.2548]], "relaxed_in": "r²SCAN", "starting_structure": "a calculated one from the Alexandria database"}, "ground_state": {"method": "r²SCAN", "program": "dft", "energy_above_hull_meV_per_atom": 0, "magnetic_order": "none"}, "notes_on_the_results": {"notes": ["By Löwdin's projections, In's p orbital along the axis of Vzz holds 0.78 electrons, and the two across it 0.80 each on average. These counts move charge from anions to cations, so they compare only between sites with like neighbours, and to about 0.03 electron. In our tests an imbalance of under 0.2 electron followed the gradient poorly.", "At Li, Ba and Sn, a coarser mesh of k-points may change the gradient by up to a quarter, or by 0.04 × 10²¹ V/m² where it is small.", "At Li the asymmetry comes out as 0.00, and 7Li's coupling and highest NQR line as 0.033 and 0.016 MHz. Only Vzz is given as a value, and it shows only that the gradient is near zero, since in a metal so small a one may be mostly the k-mesh's noise."]}, "run_times": {"this_property": ["r²SCAN single point with electric field gradients, 2 runs (7 atoms): 8 s (1,323 k-points) and 22 s (2,646 k-points) on 16 vCPUs (Intel Xeon).", "r²SCAN single point (7 atoms, 500 k-points): 19 s on 4 vCPUs (Intel Xeon).", "Together these used 9.3 vCPU-minutes."]}}